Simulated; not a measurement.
{"defect": "a dangling bond on Si, backed by three Si (a centre of the Pb family)", "passivant": "Al in place of the Si", "place": "0.9 Å into the Si from interface 1, Si(001) under SiO₂", "stack": "SiO₂ on Si(001) (model 3)", "series": ["one dangling bond's passivants (at H106, a dangling bond on Si, backed by three Si (a centre of the Pb family)) in a stack of SiO₂ on Si(001) (model 3), by the passivant", "Al in place of the X (X is the site's own atom), at the dangling bond that H106 leaves in a stack of SiO₂ on Si(001) (model 3), and in stacks of the same bonding, by the channel's share of Ge"], "model": "The clean cell has 208 atoms and is 10.9 × 10.9 Å in the plane. It repeats 18 Å of Si and 12 Å of amorphous SiO₂, with no vacuum. In the plane the Si has r²SCAN's lattice constant (a = 5.444 Å). The film is one small, fully bonded network of about 2.2 g/cm³, which stands in for the glass. The channel's atoms with one, two and three bonds to O number 2, 5 and 2 at interface 1, and 2, 5 and 0 at interface 2. The cell is one of 48 networks that were annealed by switching bonds under a model of springs, with six H atoms on chosen sorts of site. The learned potential PET-MAD relaxed the lowest, and r²SCAN chose among eight for a low energy, a clean gap, a small field in the channel and a usual density. The cell was aged until 47 anneals and pushes with PET-MAD proposed nothing that r²SCAN put 0.01 eV lower. r²SCAN then relaxed its atoms and its period. A real interface has many local structures, and this is only one. The disorder of so small a cell leaves a built-in field of about 0.5 V/nm in the film, in HSE06, which shifts its levels with depth.", "method": "Plane-wave PAW DFT in our DFT code, with waves that fade out about a cutoff of 510 eV and end at 561, the one k-point (¼, ¼, ¼) and 0.01 eV of Gaussian smearing. The meta-GGA r²SCAN and the screened hybrid HSE06 each relaxed all the atoms, at a fixed lattice. The learned potential PET-MAD, which knows no charge, relaxed 10 starts of the bare defect and 14 with the passivant, and proposed their forms. Rough neutral single points, and then the relaxed states' orbitals, suggested which charges could be stable with the Fermi level between about -1.6 and 2.7 eV on HSE06's scale below. No charge past ±4 was tried, nor past ±2 in a cell that differs from the clean one only by an O atom or an added H. r²SCAN relaxed the likeliest forms, and any that were built by rule, with the charge +1, 0 or −1 when bare and +2, 0, −1 or −2 with the passivant. HSE06 relaxed the lowest of them, and further starts. Each charge's lowest state was then solved again with a free spin and a search for lower electronic states. A charge counts only if it stays at the defect, and its periodic images are removed by this study's own solution of Komsa and Pasquarello's model for layered dielectrics. The single points are only of the charges that HSE06 holds. So small a cell can't show a shallow level. A layer's band edges are calculated apart, in the same functional on a k-mesh, and lined up by the potential at its inner atoms. They are the bulk material's, and lack a thin layer's confinement, though a monolayer's are those of the lone sheet. A crystal's have r²SCAN's shift from spin–orbit coupling, which nothing else has, and a glass's lie in the tails of its bands. No energy has vibrations or temperature.", "known_errors": "Against 10 measured activation energies of H₂'s reaction with dangling bonds and of the H's loss, with zero-point terms, HSE06 was 0.35 eV off on average (16% of their size). That missed our marks, but beat predicting no change between like cases. The others' mean misses were: HISS 0.36 eV (17%), r²SCAN 0.39 eV (18%). At the Si and Ge of a channel, its barriers counted from H₂ in the gas were on average 0.33 eV too low (21%), and its energies to free an H atom 0.48 eV too high (18%). Some of the measured barriers count from H₂ dissolved in the oxide, which could move that first error by 0.1 eV (6%) either way. Those are all in Si, SiGe, SiC or SiO₂, and no other material's, passivant's or step's energy was checked. r²SCAN's anharmonic X–H stretches were on average 2.6% from 12 measured ones, some of them on free surfaces. That failed our check, as it did no better between like cases than predicting no change. Against 10 measured levels of dangling bonds at Si and SiC under SiO₂, HSE06 was 0.58 eV off on average (28% of the gap). That failed our check, as it did no better between like cases than predicting no change. On Si its +1/0 levels were on average 0.31 eV too low (28%), and its 0/−1 levels 0.13 eV too high (12%). On SiC those of a C adatom over a second-layer C, which may not be the measured centre, were 2.01 eV too high (62%). Against 46 measured levels of main-group defects in bulk crystals, placed in the middle of such stacks' channels, HSE06 gave a value for 43, and was 0.13 eV off on average (7% of the gap). That missed our marks, but beat predicting no change between like cases. Against 24 measured levels of transition metals placed likewise, HSE06 was 0.18 eV off on average (13% of the gap). That passed our check. Against 9 measured levels in insulators, which are less surely assigned, HSE06 gave a value for 7, and was 0.54 eV off on average (8% of the insulator's calculated gap), mostly too low. That missed our marks, but beat predicting no change between like cases. Against 36 measured valence offsets at insulators, HSE06 was 0.73 eV off on average (36% of their size), mostly too low. That missed our marks, but beat predicting no change between like cases. HSE06's isotropic hyperfine couplings were a median of 22% from 9 measured ones. That missed our marks, but beat predicting no change between like cases. This stack's HSE06 barrier for holes from Si into amorphous SiO₂, as a mean over its interfaces, is 0.69 eV (15%) under the median of 4 laboratories' measurements. This stack's HSE06 barrier for electrons from the valence edge of Si into amorphous SiO₂, as a mean over its interfaces, is 0.55 eV (13%) under the median of 2 laboratories' measurements. A 4×4 k-mesh moved r²SCAN's formation energies of seven defects by up to 0.03 eV (about 1%) in a stack on Si that is 12 Å wide, and a Si vacancy's by 0.18 eV (about 5%) in one of 11 Å. The search for forms had one round unless the method says two, and it can miss a lower one, above all in a glass. After one round, a harder search put some charge over 0.1 eV lower in r²SCAN in 18 of 70 random defects, by 0.55 eV on average (19% of those formation energies) and up to 1.3. After two, a third round did so in 8 of 50 others, by 0.47 eV on average (23% of those formation energies) and up to 1.0. A state with fewer than two unpaired electrons had our DFT code's light search for lower electronic states, and its standard one lowered none of 180 such states. In 139 defects, VASP's r²SCAN levels on the same structures differed by 0.02 eV on average (0.8% of the first layer's HSE06 gap). In 73 cases drawn at random, a wider search from another seed found a passivated form over 0.1 eV lower in r²SCAN for 21, by up to 3.44 eV (74% of its binding energy). In 69 cases, VASP's r²SCAN binding energy on the same structures differed by 0.03 eV on average (0.5%).", "notes": ["At a level outside the gap of Si, one of the two charges would in time give its carrier to those bands. It stays at the defect here, since this thin cell's gap is wider or its own atoms hold it."], "conventions": "Edges, levels and orbitals count from each functional's own valence edge of Si, where that layer comes nearest to the bare defect. A built-in field makes that edge vary with depth, which moves any energy that changes the charge. A binding energy is what it takes to remove the passivant, and a reaction energy is negative where passivation gives energy off. A solid element has its r²SCAN structure, a dense k-mesh, and no spin unless it's Cr, Mn, Fe, Co or Ni. A hybrid's energy for a metal is a doubtful zero, as the program often warned there of an unstable state, and its search lowered Co and Ni by 0.1 to 0.3 eV an atom. An energy at an edge or at mid-gap has the Fermi level there in Si, and each defect in its lowest held charge. Atoms keep their numbers in the clean stack, added ones follow those, and z runs across the layers. Each near atom is at its periodic image nearest the defect, so a bond may cross the cell's edge. An IAO charge is an atom's charge in our DFT code's intrinsic atomic orbitals.", "band_edges_eV": {"HSE06": {"Si": {"valence": 0.0, "conduction": 1.13}, "amorphous SiO₂": {"valence": -3.42, "conduction": 4.05}}, "HISS": {"Si": {"valence": 0.0, "conduction": 1.41}, "amorphous SiO₂": {"valence": -3.92, "conduction": 4.62}}, "TASK": {"Si": {"valence": 0.0, "conduction": 1.0}, "amorphous SiO₂": {"valence": -3.24, "conduction": 5.26}}, "r²SCAN": {"Si": {"valence": 0.0, "conduction": 0.76}, "amorphous SiO₂": {"valence": -2.85, "conduction": 3.52}}, "G₀W₀ from HSE06, in the bulk crystal, on HSE06's scale, with no like correction to the defect's levels": {"known_error": "G₀W₀'s edges aren't shown to be better than the hybrids'. It has no vertex terms or vibrations, its gap of Si is 1.41 eV, or 26% over the 1.12 measured at room temperature, and a start from r²SCAN made seven crystals' gaps 6 to 15% narrower.", "Si": {"valence": -0.55, "conduction": 0.86}}}, "reaction_energy_at_mid-gap_eV": {"exchanging atoms with fcc Al and Si": {"HSE06": 0.02, "HISS": -0.01, "r²SCAN": 0.14}}, "effect on the gap of Si": {"bare, it has a deep level in the gap; with the passivant, it is neutral across the gap": ["HSE06", "HISS", "TASK", "r²SCAN"]}, "lowest_held_charges_as_the_Fermi_level_rises_through_that_gap": {"bare": {"HSE06": ["0", "−1"], "HISS": ["+1", "0", "−1"], "TASK": ["0", "−1"], "r²SCAN": ["0", "−1"]}, "passivated": {"HSE06": ["0"], "HISS": ["0"], "TASK": ["0"], "r²SCAN": ["0"]}}, "charge_transition_levels_eV": {"bare": {"+1/0": {"HSE06": -0.01, "HISS": 0.08, "TASK": -0.31, "r²SCAN": -0.15}, "0/−1": {"HSE06": 0.85, "HISS": 1.19, "TASK": 0.57, "r²SCAN": 0.59}}, "passivated": {"0/−1": {"HSE06": 1.47, "HISS": 1.76, "TASK": 1.15, "r²SCAN": 1.09}}}, "agreement_of_the_functionals": {"all_give_the_reaction_with_the_elements_one_sign": false}, "bare_at_mid-gap_in_HSE06": [{"charge": "0", "net_spin_moment_mu_B": 1, "atoms": [{"atom": "Si100", "bonds_angstrom": {"Si105": 2.3, "Si92": 2.311, "Si93": 2.343}, "bond_angles_degrees": [102.0, 113.5, 113.9], "iao_charge": -0.08, "iao_charge_in_the_clean_stack": 0.04}], "largest_move_of_a_host_atom_angstrom": {"within 5 Å": 0.04, "beyond": 0.02}, "hirshfeld_spins": {"Si100": 0.57}, "hyperfine_couplings_MHz": [{"atom": "Si100", "isotope": "Si-29", "isotropic": -283.9, "principal_values": [-422.6, -215.1, -214.2]}, {"atom": "Si103", "isotope": "Si-29", "isotropic": -29.8, "principal_values": [-42.0, -24.3, -23.2]}, {"atom": "Si84", "isotope": "Si-29", "isotropic": -27.3, "principal_values": [-38.1, -22.2, -21.5]}, {"atom": "Si105", "isotope": "Si-29", "isotropic": 20.3, "principal_values": [10.5, 24.2, 26.2]}], "localised_orbitals": [{"eV": 1.25, "spin": "down", "filling": 0.0, "share_on_the_near_atoms": 0.77, "largest_shares": {"Si100": 0.42}}], "included_correction_for_periodic_images_eV": 0.0}], "passivated_in_HSE06": [{"charge": "0", "net_spin_moment_mu_B": 0, "atoms": [{"atom": "Al209", "bonds_angstrom": {"Si105": 2.362, "Si92": 2.364, "Si93": 2.407}, "bond_angles_degrees": [105.7, 118.9, 120.4], "iao_charge": 0.21}], "new_bonds_angstrom": {"Si92–Al209": 2.36, "Si93–Al209": 2.41, "Si105–Al209": 2.36}, "largest_move_of_a_host_atom_angstrom": {"within 5 Å": 0.17, "beyond": 0.16}, "included_correction_for_periodic_images_eV": 0.0, "near_atoms_angstrom": {"Al209": [0.0, 0.0, 0.0], "Si105": [1.23, -0.92, 1.79], "Si92": [-1.42, -1.37, -1.3], "Si93": [1.51, 1.5, -1.12], "O174": [1.93, 0.32, 2.63], "Si103": [2.74, -2.32, 0.52], "O200": [0.75, -2.0, 2.94], "Si84": [0.14, -2.59, -2.57], "Si82": [0.08, 2.85, -2.4], "Si87": [2.77, 0.07, -2.52], "O107": [-3.03, 2.18, -0.55], "Si99": [-2.38, -2.94, 0.12], "Si83": [-2.73, -0.03, -2.67], "O208": [-1.14, -3.87, 0.66], "O190": [-3.09, -2.28, 1.42], "Si101": [3.17, 2.6, 0.15], "Si95": [1.62, -3.7, -1.1]}}, {"charge": "−1", "net_spin_moment_mu_B": 1, "atoms": [{"atom": "Al209", "bonds_angstrom": {"Si105": 2.392, "Si92": 2.411, "Si93": 2.458}, "bond_angles_degrees": [95.6, 105.1, 107.1], "iao_charge": -0.12}], "new_bonds_angstrom": {"Si92–Al209": 2.41, "Si93–Al209": 2.46, "Si105–Al209": 2.39}, "largest_move_of_a_host_atom_angstrom": {"within 5 Å": 0.13, "beyond": 0.11}, "hirshfeld_spins": {"Al209": 0.51}, "hyperfine_couplings_MHz": [{"atom": "Al209", "isotope": "Al-27", "isotropic": 556.6, "principal_values": [512.4, 513.5, 644.0]}, {"atom": "Si103", "isotope": "Si-29", "isotropic": -51.0, "principal_values": [-59.9, -47.2, -45.9]}, {"atom": "Si84", "isotope": "Si-29", "isotropic": -39.3, "principal_values": [-46.3, -36.3, -35.2]}, {"atom": "Si105", "isotope": "Si-29", "isotropic": -18.8, "principal_values": [-30.0, -14.7, -11.6]}], "localised_orbitals": [{"eV": 1.13, "spin": "up", "filling": 1.0, "share_on_the_near_atoms": 0.81, "largest_shares": {"Al209": 0.45}}], "included_correction_for_periodic_images_eV": 0.04}], "charges_tried_and_not_held_with_the_passivant": {"HSE06": {"−2": "an electron lay in the stack's own empty states, wholly or in part"}, "r²SCAN": {"+2": "a hole lay in the stack's own filled states, wholly or in part", "−2": "an electron lay in the stack's own empty states, wholly or in part"}}, "run_times": ["r²SCAN relaxation in our DFT code, 4 runs (207 to 208 atoms): 37 to 98 s each on 16 vCPUs (AMD EPYC).", "search of the defect's forms with the learned potential PET-MAD, 2 runs (207 atoms): 207 to 245 s each on 16 vCPUs (AMD EPYC).", "r²SCAN single point with a search for lower states in our DFT code, 4 runs (207 to 208 atoms): 67 to 292 s each on 16 vCPUs (AMD EPYC).", "r²SCAN rough single points on the proposed forms in our DFT code, 2 runs (207 atoms): 13 to 69 s each on 16 vCPUs (AMD EPYC, Intel Xeon 6975P-C).", "HSE06 relaxation in our DFT code (208 atoms): 17 s on one H200.", "HSE06 single point with a search for lower states in our DFT code, 4 runs (207 to 208 atoms): 24 to 36 s each on one H200.", "HSE06 relaxation in our DFT code, 3 runs (207 atoms): 138 to 348 s each on 16 vCPUs (AMD EPYC).", "HISS single point with a search for lower states in our DFT code, 4 runs (207 to 208 atoms): 42 to 53 s each on one H200.", "TASK single point with a search for lower states in our DFT code, 4 runs (207 to 208 atoms): 72 to 153 s each on 16 vCPUs (AMD EPYC).", "r²SCAN relaxation in our DFT code, 6 runs (207 atoms): 10 to 14 s each on one H100.", "r²SCAN single point with a search for lower states in our DFT code, 2 runs (207 atoms): 10 to 12 s each on one H100.", "HSE06 relaxation in our DFT code, 3 runs (207 atoms): 13 to 29 s each on one H100.", "HSE06 single point with a search for lower states in our DFT code, 2 runs (207 atoms): 26 to 31 s each on one H100.", "HISS single point with a search for lower states in our DFT code, 2 runs (207 atoms): 41 to 45 s each on one H100.", "TASK single point with a search for lower states in our DFT code, 2 runs (207 atoms): 10 to 12 s each on one H100."]}